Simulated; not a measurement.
{"material": "amorphous SiO₂/largely crystalline HfO₂ with an oxide layer of 75% Sn and 25% Y", "family": "dipole layers between amorphous silica and largely crystalline hafnia", "design": {"dopant": "Sn", "codopant": "Y", "share": 25}, "added_cations_1e14_per_cm2": {"Sn": 5.44, "Y": 1.81}, "method": "Learned potentials made this structure. NEP89 quenched the two films, and PET-MAD relaxed them, and then, with every mass set to 25 u, melted the middle of the stack at 5000 K, held it at 3200 K for 4.5 ps, cooled it to 1400 K in 9 ps and then to 100 K, and relaxed it. r²SCAN at 500 eV (PAW, Γ point, dipole correction) then relaxed it for up to 12 steps, towards 0.12 eV/Å. Atoms tagged 0 stayed where the potentials put them, and those tagged 2 moved as one body. The undoped stacks' and crystalline oxides' values were calculated beforehand in the DFT code, with the same PAW files. A threshold shift is the vacuum step of a blank, which is the same stack with a layer of HfO₂, less this stack's.", "check_against_measurements": "This method missed its check: for six elements, differences between mean shifts were 0.32 V off, where 0.25 was allowed and predicting no change gives 0.44. That supports a large change's direction, and not its size. The other quantities are unchecked. No measured shift was compared for Sn. Measured with Y alone, in other stacks: −0.14 V for 0.1 nm of its oxide, and −0.22 V for 0.7 nm (Zheng et al., IEEE Transactions on Electron Devices, 2022).", "limits": "There is no silicon channel, gate metal or fixed charge, and the layer was put at the interface by hand. The potentials have no explicit long-range electrostatics. PET-MAD's energies favour large dipoles more than r²SCAN's do, so it probably exaggerates differences between layers. The slab's free faces can set its gap. The melt's height is fixed by an assumed volume for each oxide, which the added thickness mostly repeats.", "note": "This is one small glass. Its step scatters from glass to glass by 0.6 to 1.2 V, depending on the layer, so only the mean of many is a prediction. A state's shares are as the DFT code divides it among the atoms, and another division would give other shares.", "zero_of_the_shifts": "The blank only adds HfO₂ to HfO₂, which should shift nothing, yet its vacuum step lies 0.26 ± 0.05 V from that of the stack with no layer, for an unknown cause. So the zero of these shifts is unsure by about that much, and those from the blank were mostly more negative than the measured ones. This layer's mean shift is negative from the blank and positive from the stack with no layer, so the calculation doesn't show which way it moves a threshold.", "threshold_shift_of_all_cells_V": {"mean": -0.056, "standard_error": 0.067, "cells": 123, "mean_from_the_stack_with_no_layer": 0.187}, "r2SCAN": {"vacuum_step_hafnia_less_silica_eV": -2.178, "slab_gap_eV": 3.004, "highest_filled_state_shares": {"O": 0.96, "Si": 0.04, "Hf": 0.0, "Sn": 0.0, "Y": 0.0}, "lowest_empty_state_shares": {"O": 0.58, "Si": 0.02, "Hf": 0.07, "Sn": 0.31, "Y": 0.01}, "threshold_shift_V": 0.483, "largest_force_left_eV_per_angstrom": 0.108, "dopants": {"Sn": {"effective_coordination_number": 4.7, "oxygen_bond_angstrom": 2.009, "share_of_its_oxygens_on_Si": 0.3, "share_of_its_oxygens_on_Hf": 0.61}, "Y": {"effective_coordination_number": 5.89, "oxygen_bond_angstrom": 2.299, "share_of_its_oxygens_on_Si": 0.23, "share_of_its_oxygens_on_Hf": 0.85}}, "Si_O_Si_bridges": 41, "oxygens_on_one_Si": 14, "O_O_bonds": 0}, "structure_from_the_learned_potentials": {"cell_angstrom": [10.5, 10.5, 29.0], "elements": "O O O O O Si Si O O O O O O O Si O O Si O O O Si Si Si Si O O Si O O O Si O Si O O O O O O O Si O O O Si O Si O O Si Si O O Si O Si O O Si Si O O O Si O Si O O Si O Si O O O O Hf Hf O Hf Hf O O O O O O O O Hf O O Hf Hf O Hf O Hf Hf O O O Hf O Hf Hf O Hf O Hf O O O O Hf O Hf Hf O Hf O Hf O Hf O O O O O O O O O O O O O O O Hf Hf Hf O O O O O Sn O O Sn O O O Sn O Sn O Y Y O O Sn O Sn O O", "tags": "00010000110000011110000101110100111110010010011010111110110100111001111021121221221111122221212221111121122211212212122211121112221211222121211211111111111111111111111", "positions_angstrom": [[8.595, 2.858, 5.07], [7.49, 2.323, 7.381], [4.572, 2.184, 7.665], [3.231, 7.245, 11.991], [8.938, 7.068, 8.322], [7.246, 3.088, 5.972], [4.482, 1.883, 6.076], [7.182, 4.684, 6.254], [7.032, 4.616, 10.48], [4.33, 0.39, 9.516], [0.291, 10.341, 7.735], [3.583, 8.041, 5.619], [9.866, 8.601, 6.029], [5.073, 6.066, 6.183], [10.054, 2.414, 5.673], [9.541, 5.609, 10.65], [0.753, 3.519, 11.154], [4.303, 1.967, 9.286], [2.87, 2.438, 9.979], [5.875, 2.416, 5.392], [7.478, 7.368, 6.22], [3.532, 6.531, 6.223], [8.811, 2.454, 8.303], [4.73, 7.642, 11.382], [6.568, 6.095, 6.757], [8.958, 4.132, 8.715], [2.208, 9.346, 10.2], [2.862, 4.63, 14.286], [2.935, 6.519, 7.743], [2.912, 5.197, 10.136], [10.207, 0.818, 5.335], [3.209, 9.513, 6.206], [3.221, 4.668, 12.716], [0.843, 9.807, 10.914], [0.788, 9.213, 12.389], [2.327, 1.937, 12.659], [8.987, 1.173, 9.233], [2.65, 5.409, 5.409], [6.499, 6.269, 8.378], [5.468, 2.644, 10.146], [4.184, 0.282, 5.831], [2.167, 3.931, 5.95], [0.741, 5.756, 8.808], [8.343, 9.506, 7.848], [10.048, 2.59, 7.283], [6.597, 6.095, 10.013], [5.665, 3.608, 12.631], [9.527, 10.202, 8.745], [7.518, 7.259, 10.636], [0.786, 3.398, 5.247], [2.705, 5.746, 11.638], [1.742, 2.208, 11.14], [10.094, 9.334, 9.982], [4.585, 8.477, 10.01], [9.637, 5.632, 9.006], [2.064, 4.099, 7.584], [3.547, 9.508, 9.352], [2.704, 6.103, 14.969], [1.741, 9.798, 5.611], [10.428, 4.806, 11.704], [8.673, 8.107, 7.053], [3.147, 9.31, 7.809], [9.704, 4.484, 13.095], [5.67, 8.228, 12.532], [3.844, 10.031, 17.562], [3.262, 2.797, 5.545], [2.335, 5.307, 8.655], [5.177, 6.198, 10.809], [7.723, 7.988, 16.701], [6.473, 3.312, 11.243], [0.816, 0.936, 10.814], [0.245, 10.005, 6.145], [3.814, 2.77, 23.863], [7.234, 1.862, 14.38], [5.204, 6.854, 19.866], [1.372, 2.769, 23.923], [5.941, 2.806, 18.464], [2.522, 4.518, 23.498], [9.022, 8.018, 21.909], [9.038, 0.754, 19.664], [10.433, 6.268, 22.399], [9.063, 9.773, 23.859], [4.782, 2.624, 20.222], [10.242, 6.276, 20.342], [2.041, 4.675, 17.754], [4.511, 9.778, 20.383], [0.101, 8.176, 18.102], [9.062, 2.773, 23.862], [6.621, 2.77, 23.916], [2.521, 1.018, 23.497], [6.302, 1.021, 22.098], [7.757, 2.41, 11.587], [7.768, 4.52, 23.49], [8.822, 8.757, 15.325], [1.372, 9.767, 23.922], [10.435, 2.77, 22.393], [9.024, 1.027, 21.905], [9.344, 4.788, 14.994], [3.474, 0.982, 19.902], [6.347, 2.878, 16.459], [1.251, 1.4, 16.109], [10.33, 9.794, 20.374], [2.521, 8.017, 23.499], [9.48, 3.086, 16.07], [3.192, 4.346, 19.762], [5.183, 6.271, 22.389], [6.297, 4.521, 22.099], [7.768, 8.019, 23.491], [7.948, 6.65, 19.263], [3.79, 5.651, 16.79], [3.774, 1.021, 21.911], [9.884, 1.298, 13.626], [6.621, 6.271, 23.914], [3.814, 9.773, 23.868], [9.35, 8.09, 19.77], [3.773, 8.024, 21.912], [3.602, 7.894, 19.711], [7.771, 1.021, 23.488], [1.05, 1.019, 22.107], [10.437, 9.768, 22.392], [9.945, 4.89, 18.063], [8.88, 4.772, 19.77], [7.988, 10.056, 11.409], [5.184, 2.77, 22.39], [9.784, 2.825, 19.997], [9.121, 7.535, 13.573], [4.466, 4.258, 18.216], [1.048, 4.521, 22.112], [1.374, 6.268, 23.93], [3.817, 6.271, 23.866], [2.73, 7.172, 17.646], [6.622, 9.771, 23.917], [2.962, 9.899, 16.251], [2.567, 6.185, 20.07], [9.019, 4.526, 21.906], [3.77, 4.524, 21.909], [9.063, 6.27, 23.87], [7.122, 4.018, 19.338], [1.05, 8.015, 22.11], [6.503, 7.568, 18.175], [5.183, 9.771, 22.393], [0.97, 10.04, 16.979], [7.434, 4.98, 14.884], [6.299, 8.021, 22.1], [7.956, 9.475, 19.352], [2.178, 2.601, 19.587], [7.66, 1.55, 18.271], [8.145, 0.907, 12.8], [4.179, 4.095, 15.148], [7.686, 9.701, 13.99], [8.063, 1.667, 16.254], [1.496, 3.816, 14.644], [0.418, 8.939, 15.397], [2.548, 9.956, 18.696], [6.093, 3.587, 14.538], [5.546, 6.36, 16.963], [7.675, 8.334, 12.295], [0.009, 0.806, 18.317], [0.574, 2.906, 17.902], [0.961, 7.625, 13.748], [9.123, 0.025, 16.25], [4.846, 8.838, 17.978], [0.807, 6.353, 17.602], [10.46, 6.286, 15.719], [1.092, 1.897, 14.213], [1.118, 5.937, 12.075], [4.482, 0.995, 18.057]]}, "structure_after_r2SCAN": {"cell_angstrom": [10.5, 10.5, 29.0], "elements": "O O O O O Si Si O O O O O O O Si O O Si O O O Si Si Si Si O O Si O O O Si O Si O O O O O O O Si O O O Si O Si O O Si Si O O Si O Si O O Si Si O O O Si O Si O O Si O Si O O O O Hf Hf O Hf Hf O O O O O O O O Hf O O Hf Hf O Hf O Hf Hf O O O Hf O Hf Hf O Hf O Hf O O O O Hf O Hf Hf O Hf O Hf O Hf O O O O O O O O O O O O O O O Hf Hf Hf O O O O O Sn O O Sn O O O Sn O Sn O Y Y O O Sn O Sn O O", "tags": "00010000110000011110000101110100111110010010011010111110110100111001111021121221221111122221212221111121122211212212122211121112221211222121211211111111111111111111111", "positions_angstrom": [[8.595, 2.858, 5.07], [7.49, 2.323, 7.381], [4.572, 2.184, 7.665], [3.212, 7.354, 11.935], [8.938, 7.068, 8.322], [7.246, 3.088, 5.972], [4.482, 1.883, 6.076], [7.182, 4.684, 6.254], [7.026, 4.689, 10.465], [4.252, 0.445, 9.567], [0.291, 10.341, 7.735], [3.583, 8.041, 5.619], [9.866, 8.601, 6.029], [5.073, 6.066, 6.183], [10.054, 2.414, 5.673], [9.504, 5.68, 10.621], [0.715, 3.594, 11.127], [4.273, 2.007, 9.262], [2.858, 2.545, 9.934], [5.875, 2.416, 5.392], [7.478, 7.368, 6.22], [3.532, 6.531, 6.223], [8.811, 2.454, 8.303], [4.718, 7.719, 11.348], [6.568, 6.095, 6.757], [8.96, 4.126, 8.73], [2.202, 9.343, 10.212], [2.797, 4.848, 14.186], [2.935, 6.519, 7.743], [2.926, 5.249, 10.123], [10.207, 0.818, 5.335], [3.209, 9.513, 6.206], [3.217, 4.787, 12.643], [0.844, 9.875, 10.888], [0.746, 9.36, 12.388], [2.287, 2.039, 12.601], [8.989, 1.173, 9.229], [2.65, 5.409, 5.409], [6.499, 6.269, 8.378], [5.467, 2.702, 10.056], [4.184, 0.282, 5.831], [2.167, 3.931, 5.95], [0.74, 5.75, 8.815], [8.343, 9.506, 7.848], [10.048, 2.59, 7.283], [6.584, 6.158, 10.006], [5.556, 3.625, 12.506], [9.527, 10.202, 8.745], [7.491, 7.345, 10.596], [0.786, 3.398, 5.247], [2.68, 5.862, 11.584], [1.722, 2.294, 11.074], [10.092, 9.352, 9.989], [4.604, 8.524, 9.959], [9.632, 5.634, 8.983], [2.064, 4.099, 7.584], [3.526, 9.542, 9.345], [2.58, 6.364, 14.761], [1.741, 9.798, 5.611], [10.41, 4.899, 11.667], [8.673, 8.107, 7.053], [3.147, 9.31, 7.809], [9.672, 4.601, 13.062], [5.641, 8.318, 12.506], [3.567, 10.43, 17.31], [3.262, 2.797, 5.545], [2.335, 5.307, 8.655], [5.173, 6.263, 10.815], [7.617, 8.21, 16.628], [6.438, 3.371, 11.159], [0.84, 1.0, 10.718], [0.245, 10.005, 6.145], [3.39, 3.153, 23.639], [7.125, 2.014, 14.252], [4.836, 7.211, 19.659], [0.949, 3.152, 23.7], [5.632, 3.118, 18.22], [2.098, 4.902, 23.274], [8.598, 8.402, 21.685], [8.711, 1.141, 19.458], [10.01, 6.651, 22.175], [8.639, 10.157, 23.636], [4.453, 2.983, 19.998], [9.896, 6.646, 20.136], [1.844, 5.031, 17.588], [4.152, 10.162, 20.158], [-0.137, 8.514, 17.962], [8.638, 3.156, 23.638], [6.197, 3.154, 23.693], [2.097, 1.402, 23.273], [5.878, 1.404, 21.875], [7.729, 2.484, 11.497], [7.344, 4.904, 23.267], [8.756, 8.894, 15.249], [0.948, 10.15, 23.698], [10.011, 3.154, 22.17], [8.601, 1.41, 21.682], [9.118, 5.155, 14.85], [3.139, 1.375, 19.674], [6.181, 3.13, 16.266], [1.005, 1.774, 16.017], [9.922, 10.15, 20.153], [2.097, 8.401, 23.276], [9.214, 3.439, 15.928], [2.908, 4.745, 19.506], [4.759, 6.654, 22.165], [5.874, 4.904, 21.876], [7.345, 8.403, 23.268], [7.582, 6.95, 19.129], [3.653, 6.052, 16.6], [3.35, 1.404, 21.688], [9.825, 1.471, 13.514], [6.198, 6.654, 23.691], [3.391, 10.156, 23.645], [9.014, 8.425, 19.549], [3.349, 8.408, 21.688], [3.269, 8.282, 19.453], [7.347, 1.404, 23.265], [0.626, 1.403, 21.884], [10.013, 10.152, 22.169], [9.717, 5.242, 17.916], [8.548, 5.118, 19.558], [7.962, 10.133, 11.342], [4.76, 3.154, 22.166], [9.457, 3.162, 19.832], [9.013, 7.576, 13.552], [4.268, 4.651, 18.009], [0.624, 4.904, 21.888], [0.95, 6.651, 23.706], [3.393, 6.654, 23.642], [2.517, 7.562, 17.421], [6.198, 10.155, 23.693], [2.711, 10.316, 15.988], [2.182, 6.572, 19.79], [8.595, 4.91, 21.683], [3.346, 4.908, 21.686], [8.639, 6.653, 23.647], [6.857, 4.239, 19.138], [0.626, 8.398, 21.887], [6.273, 8.054, 18.054], [4.759, 10.155, 22.17], [0.689, 10.407, 16.803], [7.215, 5.269, 14.63], [5.875, 8.405, 21.876], [7.56, 9.732, 19.069], [1.878, 3.004, 19.391], [7.347, 1.782, 18.05], [8.096, 1.005, 12.72], [4.112, 4.412, 15.071], [7.64, 9.827, 13.905], [7.931, 1.9, 16.101], [1.454, 4.03, 14.544], [0.31, 9.178, 15.274], [2.25, 10.353, 18.435], [5.968, 3.781, 14.384], [5.335, 6.854, 16.774], [7.632, 8.424, 12.238], [-0.308, 1.2, 18.153], [0.325, 3.271, 17.714], [0.941, 7.772, 13.724], [9.006, 0.242, 16.111], [4.57, 9.26, 17.771], [0.623, 6.695, 17.527], [10.309, 6.6, 15.627], [1.003, 2.145, 14.089], [1.094, 6.036, 12.021], [4.182, 1.393, 17.832]]}, "run_times": ["melt and quench of 2 cells with the learned potential PET-MAD, 64 runs (167 atoms): 2,192 to 5,399 s each on 4 vCPUs (AMD EPYC, Intel Xeon).", "r²SCAN relaxation, 127 runs (167 atoms): 117 to 1,279 s each on 16 vCPUs (AMD EPYC, Intel Xeon).", "HSE06 single point, 4 runs (167 atoms): 496 to 995 s each on 16 vCPUs (AMD EPYC, Intel Xeon)."]}